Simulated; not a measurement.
{"formula": "Mg2Ag7Sn2Bi", "space_group": "Cmmm", "property": "relaxed structure and formation energy", "method": {"name": "r²SCAN", "program": "dft", "known_error": "On alloys and other crystals with few anions or none in our tests, it missed measured formation enthalpies by 0.05 eV per atom and volumes by 1.5% on average. Its competing phases and elements may have used any of our builds. Put on one zero, their energies agreed within 0.13 meV per atom in nine of ten, but about one magnetic run in fifty ended in another state."}, "notes": ["A learned potential took the relaxation's first steps, and DFT finished it. No distortion of lower symmetry was looked for, except any that an order of spins or orbitals brings, so the crystal may be unstable against one.", "The values with spin–orbit coupling rest on a further run, with no atom moved. All the others leave it out.", "The hull is built from a list of measured and predicted phases of these elements, in the same method. Most of those were relaxed by a learned potential and then loosely by DFT, which in a few left the potential's cell as it was.", "In our tests the cohesive energies of 22 transition metals missed by 0.4 eV per atom on average, and a compound carries its elements' errors in proportion.", "Without spin–orbit coupling, which lowers free atoms of Tl, Pb, Bi and Po, the cohesive energy is too high.", "The states at the Fermi level are averaged over about 0.1 eV.", "A label such as Ag1 counts that element's sites, in the structure's order.", "Our list of phases has no other structure of this formula, so none was compared.", "r²SCAN puts grey tin, the reference for Sn, about 0.1 eV per atom too far below white tin, the metal (against the real difference in Mehl et al., arXiv:2010.07168). So a metal's formation energy can be about 0.1 eV too high for each Sn atom, as our fit to measured intermetallics also finds, with a wide scatter. That changes its energy above the hull only where elemental Sn is a competing phase."], "structure": {"cell": {"a": 5.963, "b": 6.285, "c": 13.208}, "sites": [["Mg", "4k", 0, 0, 0.317], ["Ag", "2a", 0, 0, 0], ["Ag", "4h", 0.2441, 0, 0.5], ["Ag", "8m", 0.25, 0.25, 0.1676], ["Sn", "4l", 0, 0.5, 0.3161], ["Bi", "2b", 0.5, 0, 0]], "relaxed_in": "r²SCAN", "before_relaxation": {"source": "a calculated one from the Alexandria database", "space_group": "Cmmm", "cell": {"a": 6.024, "b": 6.333, "c": 13.302}, "sites": [["Mg", "4k", 0, 0, 0.3165], ["Ag", "2a", 0, 0, 0], ["Ag", "4h", 0.2428, 0, 0.5], ["Ag", "8m", 0.25, 0.25, 0.168], ["Sn", "4l", 0, 0.5, 0.3177], ["Bi", "2b", 0.5, 0, 0]]}}, "values": {"formation_energy_eV_per_atom": 0.021, "energy_above_hull_meV_per_atom": 111, "cohesive_energy_eV_per_atom": 2.67, "band_gap_eV": 0.0, "states_at_fermi_level_per_eV_per_atom": 0.33, "unenhanced_sommerfeld_coefficient_mJ_per_K2_per_mol_of_atoms": 0.79, "density_g_per_cm3": 8.39, "volume_Å3_per_atom": 20.63, "magnetic_order": "none", "formation_energy_with_spin_orbit_eV_per_atom": 0.03, "band_gap_with_spin_orbit_eV": 0.0, "states_at_fermi_level_with_spin_orbit_per_eV_per_atom": 0.34, "dimensions_of_bonding": 3, "is_polar": false, "nearest_neighbours_Å": {"Mg–Ag": 2.82, "Ag–Sn": 2.87, "Ag–Bi": 2.98}, "neighbours": {"Mg": "6 Ag (2 at 2.82 and 4 at 2.93 Å) and 4 Sn (2 at 2.98 and 2 at 3.14 Å)", "Ag1": "4 Bi (2 at 2.98 and 2 at 3.14 Å) and 8 Ag at 3.10 Å [cuboctahedron]", "Ag2": "2 Mg at 2.82 Å, 2 Sn at 2.87 Å and 4 Ag (1 at 2.91, 1 at 3.05 and 2 at 3.14 Å)", "Ag3": "2 Sn at 2.92 Å, 2 Mg at 2.93 Å, 6 Ag (2 at 2.98, 2 at 3.10 and 2 at 3.14 Å) and 2 Bi at 3.10 Å", "Sn": "6 Ag (2 at 2.87 and 4 at 2.92 Å) and 4 Mg (2 at 2.98 and 2 at 3.14 Å)", "Bi": "12 Ag (2 at 2.98, 8 at 3.10 and 2 at 3.14 Å) [cuboctahedron]"}, "lowest_mixture_of_other_formulas": [{"formula": "Ag", "share_of_atoms": 0.403}, {"formula": "Mg3Ag13", "space_group": "P4mm", "share_of_atoms": 0.222, "formation_energy_eV_per_atom": -0.098, "structure_is_by_analogy": true}, {"formula": "Mg3Bi2", "space_group": "Ia-3", "share_of_atoms": 0.208, "formation_energy_eV_per_atom": -0.324, "structure_is_from": "the Materials Project"}, {"formula": "Sn", "share_of_atoms": 0.167}], "energy_above_that_mixture_meV_per_atom": 111}, "notes_on_the_results": {"notes": ["The formation energy is relative to hcp Mg, fcc Ag, grey Sn and rhombohedral Bi.", "No lower state came from starting with parallel or opposed spins."]}, "run_times": {"relaxation_and_ground_state": ["The learned potential PET-MAD, first guess at the structure, which DFT may not use (12 atoms): 10 s on 4 vCPUs (AMD EPYC).", "r²SCAN single point, 6 runs (12 atoms): from 24 s (36 k-points, spin-polarised) to 70 s (128 k-points, spin-polarised, light settings) on 4 vCPUs (Intel Xeon), summing to 3.7 min.", "r²SCAN single point, 6 runs: from 7 s (12 atoms, 432 k-points) to 33 s (24 atoms, 64 k-points, spin-polarised, light settings) on 16 vCPUs, summing to 2.4 min.", "r²SCAN relaxation, 2 runs (12 atoms): 9 s (144 k-points, 6 steps) and 23 s (432 k-points, 5 steps) on 16 vCPUs.", "r²SCAN single point with band energies (12 atoms, 196 k-points, bands at 170 k-points): 18 s on 16 vCPUs (Intel Xeon).", "r²SCAN single point with density of states (12 atoms, 147 k-points, 1,176-point k-mesh for the density of states): 14 s on 16 vCPUs (Intel Xeon).", "r²SCAN+SOC single point with density of states (12 atoms, 147 k-points, 1,176-point k-mesh for the density of states): 86 s on 16 vCPUs (Intel Xeon).", "Together these used 93 vCPU-minutes."]}}